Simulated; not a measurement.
{"material": "amorphous SiO₂/largely crystalline HfO₂ with an oxide layer of 50% Dy and 50% Ti", "family": "dipole layers between amorphous silica and largely crystalline hafnia", "design": {"dopant": "Dy", "codopant": "Ti", "share": 50}, "added_cations_1e14_per_cm2": {"Dy": 3.63, "Ti": 3.63}, "method": "Learned potentials made this structure. NEP89 quenched the two films, and PET-MAD relaxed them, and then, with every mass set to 25 u, melted the middle of the stack at 5000 K, held it at 3200 K for 4.5 ps, cooled it to 1400 K in 9 ps and then to 100 K, and relaxed it. r²SCAN in our DFT code at 500 eV (PAW, Γ point, dipole correction) then relaxed it for up to 12 steps, towards 0.12 eV/Å. Atoms tagged 0 stayed where the potentials put them, and those tagged 2 moved as one body. The undoped stacks' and crystalline oxides' values were calculated beforehand in our DFT code, with the same PAW files. A threshold shift is the vacuum step of a blank, which is the same stack with a layer of HfO₂, less this stack's. The learned potential is poor for open 4f shells, so it melted Y in place of Dy, and only the DFT relaxation tells the two apart. There Dy is trivalent, with its 4f electrons held in the core, so their levels are left out of the gap.", "check_against_measurements": "This method missed its check: for six elements, differences between mean shifts were 0.32 V off, where 0.25 was allowed and predicting no change gives 0.44. That supports a large change's direction, and not its size. The other quantities are unchecked. Measured with Dy alone, in other stacks: about −0.25 V from a 1 nm cap, of which an unknown share reached the interface (Van Elshocht et al., Journal of Vacuum Science and Technology B 27, 209, 2009). Measured with Ti alone, in other stacks: about +0.25 V for 1 nm of its oxide (Maeng et al., Applied Physics Letters 96, 082905, 2010).", "limits": "There is no silicon channel, gate metal or fixed charge, and the layer was put at the interface by hand. The potentials have no explicit long-range electrostatics. PET-MAD's energies favour large dipoles more than r²SCAN's do, so it probably exaggerates differences between layers. The slab's free faces can set its gap. The melt's height is fixed by an assumed volume for each oxide, which the added thickness mostly repeats.", "note": "This is one small glass. Its step scatters from glass to glass by 0.6 to 1.2 V, depending on the layer, so only the mean of many is a prediction. A state's shares are as our DFT code divides it among the atoms, and another division would give other shares.", "caution": "Some of these results are doubtful; see the notes after them.", "zero_of_the_shifts": "The blank only adds HfO₂ to HfO₂, which should shift nothing, yet its vacuum step lies 0.26 ± 0.05 V from that of the stack with no layer, for an unknown cause. So the zero of these shifts is unsure by about that much, and those from the blank were mostly more negative than the measured ones. This layer's mean shift is negative from the blank and positive from the stack with no layer, so the calculation doesn't show which way it moves a threshold.", "threshold_shift_of_all_cells_V": {"mean": -0.219, "standard_error": 0.068, "cells": 127, "mean_from_the_stack_with_no_layer": 0.053}, "r2SCAN": {"vacuum_step_hafnia_less_silica_eV": -1.587, "slab_gap_eV": 3.187, "highest_filled_state_shares": {"Si": 0.02, "O": 0.96, "Hf": 0.01, "Dy": 0.01, "Ti": 0.0}, "lowest_empty_state_shares": {"Si": 0.0, "O": 0.19, "Hf": 0.02, "Dy": 0.0, "Ti": 0.78}, "threshold_shift_V": -0.246, "largest_force_left_eV_per_angstrom": 0.207, "dopants": {"Dy": {"effective_coordination_number": 4.93, "oxygen_bond_angstrom": 2.242, "share_of_its_oxygens_on_Si": 0.42, "share_of_its_oxygens_on_Hf": 0.42}, "Ti": {"effective_coordination_number": 4.55, "oxygen_bond_angstrom": 1.879, "share_of_its_oxygens_on_Si": 0.53, "share_of_its_oxygens_on_Hf": 0.29}}, "Si_O_Si_bridges": 41, "oxygens_on_one_Si": 14, "O_O_bonds": 0}, "structure_from_the_learned_potentials": {"cell_angstrom": [10.5, 10.5, 29.0], "elements": "Si O O O O Si O Si O O O O O O O O Si O O O O Si Si O Si Si Si Si O O O O O O O O O Si O O O Si Si O O O Si O Si Si Si Si O O Si O O O O O O O Si Si O O Si Si O Si O O Hf O O O Hf O O Hf O Hf Hf Hf O O O Hf Hf Hf O O O O O O O O O O O Hf O Hf Hf O O O Hf Hf O Hf O Hf O O O O O Hf Hf O O O O O Hf O O O O Hf Hf O Hf O O O O O O O Hf Hf O Dy O O Ti O Dy O O O O O O O Ti Dy O Ti O Dy O Ti", "tags": "1111100110011010000000000111011101111111110010011001101101101011000000012121111111212112121212121221222211211111112122222122211122122111222212221111111111111111111111", "positions_angstrom": [[1.741, 9.627, 11.27], [5.218, 3.004, 9.771], [8.518, 8.547, 13.003], [1.675, 10.364, 9.836], [4.246, 0.415, 10.18], [8.188, 0.898, 6.754], [1.486, 5.811, 5.105], [4.34, 1.969, 10.671], [10.48, 6.798, 14.979], [5.612, 6.841, 7.102], [10.018, 4.666, 8.365], [9.495, 4.006, 11.062], [0.875, 1.725, 12.99], [2.063, 1.444, 7.725], [8.546, 8.959, 10.424], [3.98, 1.221, 5.777], [5.26, 0.381, 6.347], [0.76, 6.857, 7.421], [5.217, 0.581, 7.948], [10.128, 4.132, 5.858], [8.543, 2.496, 7.081], [6.962, 6.324, 7.9], [1.515, 7.2, 6.014], [6.756, 0.891, 5.942], [4.861, 9.972, 9.056], [1.256, 6.743, 11.118], [9.278, 2.546, 10.3], [8.254, 9.658, 14.153], [9.312, 0.175, 5.78], [0.635, 7.379, 17.913], [6.896, 4.157, 11.507], [1.462, 6.1, 12.625], [3.102, 7.544, 6.228], [10.275, 7.316, 11.174], [3.394, 4.543, 18.578], [4.87, 1.927, 12.198], [6.213, 9.36, 9.664], [10.178, 0.76, 12.538], [2.794, 2.379, 10.969], [10.364, 1.762, 9.288], [6.527, 5.283, 9.125], [5.104, 4.158, 16.387], [1.259, 4.335, 5.819], [4.125, 8.691, 8.363], [1.453, 5.807, 9.781], [7.865, 5.227, 7.035], [2.407, 1.551, 6.095], [8.044, 6.404, 11.58], [8.33, 4.822, 11.962], [0.943, 5.465, 8.242], [9.067, 4.085, 7.114], [7.692, 9.156, 9.078], [9.456, 0.346, 13.972], [0.387, 9.993, 7.644], [8.818, 7.83, 11.568], [6.169, 8.153, 17.984], [1.448, 0.438, 5.399], [7.848, 2.834, 9.527], [1.851, 8.325, 14.031], [7.754, 7.709, 8.333], [9.118, 1.476, 11.545], [8.077, 10.421, 8.099], [6.601, 3.849, 9.938], [1.415, 6.795, 14.127], [0.643, 8.482, 5.462], [5.111, 9.277, 6.023], [0.287, 9.986, 6.021], [4.492, 8.036, 6.906], [2.027, 2.975, 5.361], [0.948, 0.635, 8.646], [1.867, 4.512, 7.322], [2.309, 5.841, 15.129], [8.471, 9.706, 22.356], [0.594, 3.278, 15.542], [4.59, 9.699, 23.842], [3.525, 2.64, 20.22], [10.201, 0.93, 19.739], [6.268, 0.847, 18.149], [8.846, 0.752, 18.2], [2.129, 6.145, 18.714], [5.066, 5.765, 16.337], [4.739, 7.988, 19.758], [0.636, 0.944, 23.453], [2.11, 9.827, 17.844], [7.356, 0.957, 22.073], [8.463, 4.491, 18.42], [0.442, 9.538, 16.594], [5.887, 0.952, 23.467], [7.61, 6.384, 18.372], [3.228, 6.19, 22.362], [3.548, 9.657, 20.176], [1.781, 9.692, 23.881], [6.075, 2.642, 19.987], [4.59, 6.193, 23.844], [8.731, 6.324, 20.128], [1.782, 6.189, 23.881], [8.763, 8.163, 18.267], [7.035, 6.205, 23.895], [1.785, 2.69, 23.88], [8.493, 6.393, 16.548], [4.64, 4.449, 21.879], [0.638, 7.942, 23.458], [4.636, 0.947, 21.881], [0.637, 4.442, 23.457], [2.273, 2.769, 18.576], [5.868, 3.821, 17.827], [4.593, 2.701, 23.836], [3.152, 9.493, 16.174], [7.528, 2.558, 18.33], [10.167, 7.958, 19.772], [0.926, 4.462, 18.206], [4.832, 0.899, 19.743], [0.764, 6.19, 20.17], [10.055, 4.413, 19.744], [9.883, 0.956, 21.869], [3.377, 0.968, 18.285], [9.887, 7.95, 21.874], [4.64, 7.941, 21.884], [9.84, 9.705, 23.827], [5.887, 4.452, 23.469], [8.473, 6.205, 22.362], [5.96, 6.11, 19.58], [7.358, 7.953, 22.076], [7.036, 2.703, 23.889], [7.033, 9.703, 23.886], [8.787, 9.719, 20.259], [4.977, 4.335, 19.787], [6.051, 9.657, 20.098], [2.109, 0.942, 22.065], [9.841, 6.2, 23.835], [8.793, 2.604, 20.086], [8.471, 2.706, 22.358], [3.226, 9.693, 22.364], [0.803, 9.657, 19.561], [7.415, 9.737, 18.665], [8.438, 2.627, 16.467], [9.885, 4.454, 21.873], [2.114, 7.94, 22.072], [7.358, 4.458, 22.078], [2.11, 4.441, 22.067], [0.819, 2.68, 20.016], [9.844, 2.702, 23.829], [5.889, 7.949, 23.471], [3.226, 2.693, 22.358], [2.176, 8.086, 11.008], [10.034, 1.146, 16.168], [4.642, 8.639, 14.236], [2.862, 3.49, 13.615], [3.208, 9.603, 14.227], [3.549, 3.45, 16.388], [5.626, 1.664, 14.134], [8.576, 9.084, 15.649], [3.554, 0.993, 14.355], [6.906, 10.476, 14.168], [2.741, 10.305, 12.35], [0.251, 9.888, 11.898], [5.944, 3.461, 15.231], [8.645, 4.618, 13.509], [9.88, 7.902, 16.408], [9.145, 4.542, 15.524], [0.943, 1.253, 17.896], [2.244, 3.984, 15.172], [3.336, 7.846, 18.185], [4.699, 7.837, 16.253], [3.474, 6.356, 20.293], [2.71, 1.854, 12.759]]}, "structure_after_r2SCAN": {"cell_angstrom": [10.5, 10.5, 29.0], "elements": "Si O O O O Si O Si O O O O O O O O Si O O O O Si Si O Si Si Si Si O O O O O O O O O Si O O O Si Si O O O Si O Si Si Si Si O O Si O O O O O O O Si Si O O Si Si O Si O O Hf O O O Hf O O Hf O Hf Hf Hf O O O Hf Hf Hf O O O O O O O O O O O Hf O Hf Hf O O O Hf Hf O Hf O Hf O O O O O Hf Hf O O O O O Hf O O O O Hf Hf O Hf O O O O O O O Hf Hf O Dy O O Ti O Dy O O O O O O O Ti Dy O Ti O Dy O Ti", "tags": "1111100110011010000000000111011101111111110010011001101101101011000000012121111111212112121212121221222211211111112122222122211122122111222212221111111111111111111111", "positions_angstrom": [[1.775, 9.626, 11.243], [5.259, 2.992, 9.818], [8.555, 8.515, 13.049], [1.677, 10.39, 9.838], [4.245, 0.407, 10.172], [8.188, 0.898, 6.754], [1.486, 5.811, 5.105], [4.43, 1.926, 10.72], [10.882, 6.707, 14.868], [5.612, 6.841, 7.102], [10.018, 4.666, 8.365], [9.558, 4.08, 10.948], [0.956, 1.551, 13.315], [2.063, 1.444, 7.725], [8.613, 8.959, 10.418], [3.98, 1.221, 5.777], [5.26, 0.381, 6.347], [0.76, 6.857, 7.421], [5.217, 0.581, 7.948], [10.128, 4.132, 5.858], [8.543, 2.496, 7.081], [6.962, 6.324, 7.9], [1.515, 7.2, 6.014], [6.756, 0.891, 5.942], [4.861, 9.972, 9.056], [1.329, 6.742, 11.088], [9.343, 2.601, 10.255], [8.376, 9.578, 14.267], [9.312, 0.175, 5.78], [1.446, 7.498, 17.542], [6.977, 4.172, 11.506], [1.74, 6.023, 12.502], [3.102, 7.544, 6.228], [10.361, 7.303, 11.372], [4.174, 4.552, 18.296], [5.059, 1.773, 12.2], [6.228, 9.372, 9.669], [10.241, 0.77, 12.57], [2.9, 2.341, 11.09], [10.386, 1.788, 9.24], [6.537, 5.268, 9.12], [5.652, 4.188, 16.102], [1.259, 4.335, 5.819], [4.125, 8.691, 8.363], [1.457, 5.812, 9.757], [7.865, 5.227, 7.035], [2.407, 1.551, 6.095], [8.066, 6.443, 11.461], [8.41, 4.883, 11.875], [0.943, 5.465, 8.242], [9.067, 4.085, 7.114], [7.709, 9.154, 9.085], [9.289, 0.415, 13.868], [0.387, 9.993, 7.644], [8.866, 7.839, 11.583], [6.926, 8.137, 17.678], [1.448, 0.438, 5.399], [7.876, 2.816, 9.539], [2.069, 8.29, 13.839], [7.754, 7.709, 8.333], [9.308, 1.588, 11.553], [8.077, 10.421, 8.099], [6.637, 3.849, 9.952], [1.774, 6.73, 13.976], [0.643, 8.482, 5.462], [5.111, 9.277, 6.023], [0.287, 9.986, 6.021], [4.492, 8.036, 6.906], [2.027, 2.975, 5.361], [0.948, 0.635, 8.646], [1.867, 4.512, 7.322], [2.773, 5.887, 14.946], [9.304, 9.718, 21.996], [1.034, 3.407, 15.401], [5.423, 9.712, 23.482], [4.325, 2.612, 19.851], [10.96, 0.966, 19.366], [7.017, 0.869, 17.775], [9.6, 0.824, 17.841], [2.974, 6.194, 18.325], [5.459, 5.776, 15.971], [5.54, 8.012, 19.387], [1.469, 0.957, 23.093], [2.788, 9.868, 17.474], [8.188, 0.97, 21.713], [9.307, 4.505, 17.999], [1.047, 9.613, 16.189], [6.72, 0.964, 23.106], [8.33, 6.373, 18.082], [4.061, 6.203, 22.002], [4.363, 9.68, 19.861], [2.614, 9.705, 23.52], [6.864, 2.661, 19.615], [5.423, 6.206, 23.484], [9.57, 6.297, 19.801], [2.615, 6.202, 23.521], [9.564, 8.104, 17.956], [7.868, 6.218, 23.534], [2.618, 2.703, 23.52], [8.71, 6.43, 16.191], [5.473, 4.462, 21.518], [1.471, 7.955, 23.097], [5.469, 0.96, 21.521], [1.47, 4.455, 23.096], [3.077, 2.755, 18.209], [6.605, 3.938, 17.456], [5.426, 2.714, 23.475], [3.789, 9.313, 15.84], [8.266, 2.58, 17.991], [10.977, 7.963, 19.446], [1.755, 4.503, 17.817], [5.617, 0.883, 19.378], [1.59, 6.219, 19.769], [10.879, 4.444, 19.36], [10.716, 0.969, 21.509], [4.142, 0.917, 17.909], [10.72, 7.963, 21.513], [5.473, 7.954, 21.524], [10.673, 9.718, 23.467], [6.72, 4.465, 23.108], [9.306, 6.218, 22.002], [6.74, 6.119, 19.323], [8.191, 7.966, 21.716], [7.869, 2.716, 23.528], [7.866, 9.716, 23.526], [9.583, 9.735, 19.869], [5.758, 4.351, 19.455], [6.871, 9.69, 19.701], [2.942, 0.955, 21.705], [10.674, 6.213, 23.475], [9.584, 2.644, 19.734], [9.304, 2.719, 21.998], [4.059, 9.706, 22.003], [1.59, 9.69, 19.199], [8.197, 9.749, 18.223], [8.971, 2.61, 16.086], [10.718, 4.466, 21.512], [2.947, 7.953, 21.712], [8.191, 4.472, 21.718], [2.943, 4.454, 21.707], [1.6, 2.696, 19.628], [10.676, 2.714, 23.469], [6.722, 7.962, 23.111], [4.059, 2.706, 21.998], [2.208, 8.102, 10.917], [10.667, 1.293, 15.746], [4.877, 8.404, 13.715], [3.112, 3.438, 13.562], [3.524, 9.423, 13.955], [4.104, 3.382, 16.201], [5.866, 1.492, 14.142], [9.05, 9.145, 15.69], [3.773, 0.892, 14.299], [6.878, 10.039, 14.616], [2.83, 10.294, 12.27], [0.311, 9.902, 11.931], [6.353, 3.387, 14.918], [8.861, 4.744, 13.381], [10.566, 8.041, 16.208], [9.543, 4.638, 15.33], [1.697, 1.268, 17.484], [2.685, 4.061, 15.136], [4.161, 7.883, 17.842], [5.52, 7.906, 15.792], [4.263, 6.39, 19.933], [2.854, 1.77, 12.849]]}, "notes_on_the_results": {"known_limit": "Where our DFT code holds a lanthanide's 4f shell in the core, it uses pslibrary's PAW files with an added f projector. That projector was set by agreement with VASP, so a repeat in VASP isn't wholly independent. "}, "run_times": ["melt and quench of 2 cells with the learned potential PET-MAD, 64 runs (166 atoms): 2,446 to 5,198 s each on 4 vCPUs (AMD EPYC, Intel Xeon).", "r²SCAN relaxation in our DFT code, 127 runs (166 atoms): 114 to 1,018 s each on 16 vCPUs (AMD EPYC, Intel Xeon).", "HSE06 single point in our DFT code, 4 runs (166 atoms): 541 to 1,932 s each on 16 vCPUs (AMD EPYC, Intel Xeon)."]}